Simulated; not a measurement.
{"formula": "CoPtCu", "space_group": "Pmmn", "property": "magnetic ground state among collinear orders", "method": {"name": "r²SCAN", "program": "dft", "known_error": "On metals of V to Ni other than oxides and halides in our tests, it told rightly whether a magnet has a net moment or is an antiferromagnet in 82 of 96, made strong magnets' net moments 14% too large on average, and gave moments to 13 of 22 that have no magnetic order. Its competing phases and elements may have used any of our builds. Put on one zero, their energies agreed within 0.13 meV per atom in nine of ten, but about one magnetic run in fifty ended in another state."}, "notes": ["The moments are spins alone, and a site's is that within a sphere whose radius is about 0.4 of its atom's shortest bond.", "The values with spin–orbit coupling rest on a further run, with no atom moved and the spins started along c. All the others leave it out.", "r²SCAN puts the magnetic metals Cr, Fe and Co too low in energy beside many of their compounds, so one that has been made can seem unstable, most of all where that element is among its competing phases.", "Plain r²SCAN's moments in the antiferromagnetic metals that we tested were about right where the measured ones are large, but 1 to 2 μB too high where those are about 2 μB or less. Plain r²SCAN also gives moments, small or large, to many metals that have no magnetic order."], "caution": "Some of these results are doubtful; see the notes after them.", "structure": {"origin_choice": 2, "cell": {"a": 2.719, "b": 3.452, "c": 8.152}, "sites": [["Co", "2a", 0.25, 0.25, 0.072], ["Pt", "2a", 0.25, 0.25, 0.7525], ["Cu", "2a", 0.25, 0.25, 0.4228]], "relaxed_in": "r²SCAN", "starting_structure": "a calculated one from the Alexandria database"}, "values": {"magnetic_order": "antiferromagnetic", "kind_of_order_is_decided_in_this_method": false, "net_moment_μB_per_formula_unit": 0.0, "site_moments_μB": {"Co": [2.16, -2.16], "Pt": [0.26, -0.26]}, "with_spin_orbit": {"sizes_of_spin_moments_μB": {"Co": 2.15, "Pt": 0.27}}, "without_it_on_the_same_k_points": {"sizes_of_spin_moments_μB": {"Co": 2.17, "Pt": 0.27}}, "list_of_orders": [{"order": "the ground state's order (spins opposed in none of the Co–Co pairs at 2.48 Å, none at 3.44 Å and all at 7.34 Å)", "energy_meV_per_magnetic_atom": -1.8}, {"order": "parallel spins", "energy_meV_per_magnetic_atom": 0}, {"order": "spins opposed in 1/4 of the Co–Co pairs at 2.48 Å, none at 3.44 Å and 1/4 at 7.34 Å", "energy_meV_per_magnetic_atom": 121}, {"order": "spins opposed in 1/4 of the Co–Co pairs at 2.48 Å, half at 3.44 Å and 1/4 at 7.34 Å", "energy_meV_per_magnetic_atom": 131}, {"order": "spins opposed in all of the Co–Co pairs at 2.48 Å, none at 3.44 Å and none at 7.34 Å", "energy_meV_per_magnetic_atom": 255}]}, "ground_state": {"method": "r²SCAN", "program": "dft", "energy_above_hull_meV_per_atom": 61}, "notes_on_the_results": {"notes": ["By their coarse meshes of k-points, the list's energies can be several meV off.", "The magnetic order is undecided, since the lowest states are too close to rank with confidence. One of them has a net moment of 2.3 μB per formula unit, and the values are for another. Spins are parallel out to 7.11 Å, and opposed in all of the Co–Co pairs at 7.32 Å and in none at 7.42 Å. The spins form (001) layers 1.2 to 7.0 Å apart, two up and two down.", "This is the lowest state found from 11 collinear starts. The list's distances and energies, per Co, are from rougher runs with fewer k-points, on the structure relaxed from parallel spins. With the two compared states relaxed and with the full k-points, this state lies 1.3 meV per Co below parallel spins. The list leaves out further states, from +185 up."]}}